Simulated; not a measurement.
{"material": "amorphous In₀.₈La₀.₂O₁.₅ on monolayer MoTe₂", "family": "amorphous insulators on monolayer channels", "design": {"channel": "MoTe2", "host": "In", "guest": "La", "share": 0.2, "nitrogen": 0}, "what": "one periodic stack of amorphous In₀.₈La₀.₂O₁.₅ and monolayer MoTe₂, with two interfaces", "formula": "In48La12Mo12H8O94Te24", "method": "A stack is periodic, with one perfect trigonal prismatic sheet of 12 formula units between the two faces of a film of the insulator. The film was melted and quenched alone by the learned potential PET-MAD, with every mass set to 25 u, and four hydrogens on each face, which extra anions balance (two H₂O in an oxide). Restraints kept it within 21 Å, the anions apart, and each hydrogen on an anion near its face. That potential, with D3's dispersion, laid the sheet on the film and set the stack's height. Then r²SCAN+rVV10 relaxed its atoms for up to about eight steps at Γ, and r²SCAN at one other k-point lined up the sheet and the film's middle by the potentials at their atoms. The insulator's edges are medians over 6 cells of the glass alone, which PET-MAD quenched and r²SCAN relaxed. They are from PBE0 with 1/ε∞ of exact exchange, in one snapshot of PET-MAD's zero-point and 300 K vibrations. The sheet is cut from the 2H crystal, as r²SCAN+rVV10 relaxes that. Its edges are the free sheet's in HSE06, each moved as spin–orbit coupling moves r²SCAN's. The code is our DFT code, but for the crystal, the spin–orbit shifts and the glass's ε∞, which are VASP's.", "check_against_measurements": {"summary": "This method failed its check, against 20 barriers for holes by photoemission on MoS₂ and WS₂ of one or more layers. A change of insulator was 1.31 eV off (root mean square), where 0.5 was allowed and predicting no change gives 1.28. The values were 1.0 eV off, and the worst, one each of TiO₂ and ZnO, 2.5 eV. Three changes of channel on silica were 0.95 eV off, against 0.57. Six conduction edges by internal photoemission were from 0.4 eV too low to 1.4 eV too high. These figures are from before hydrogen was tethered to the anions in the melt. The channel's gap, which the barrier for electrons subtracts, is unchecked, as are the density, the permittivity and the bonds.", "properties": {}}, "caveats": ["The barriers rest on the dipoles of the film's faces, which the potential and the assumed amount of hydrogen set, and the standard errors leave that out. The potential feels no long-range field, and nothing keeps a film unpolarised. So a stack's barriers are for the film's middle, between faces whose own can differ by 2 eV. An insulator that is grown on a sheet may meet it quite differently, and its screening of the sheet's gap isn't included.", "A stack has a gap if r²SCAN gives it over 0.3 eV at its one k-point. The others are averaged in, and the mean is unsound if they are the majority.", "By our own rule, a cell is partly crystallised if its cations' strongest Bragg peak is over half a perfect crystal's. Glassy ones have 0.15 to 0.4 of it, and some lie between.", "The hybrid's gaps of these glasses can miss those of real films by about 2 eV either way. Silica's is 9.9 eV against a measured 8.9 (Afanas'ev and Stesmans, 2000).", "The quick quench leaves defects in some films, such as molecules of water, or silicon with under four anions."], "this_stack": {"electron_barrier_ev": 0.241, "hole_barrier_ev": 1.565, "r2scan_gap_at_one_k_point_ev": 1.479}, "mean_of_all_stacks": {"electron_barrier_ev": 0.03, "hole_barrier_ev": 1.776, "percent_with_a_gap": 100.0}, "partly_crystallised": false, "strongest_bragg_peak_of_the_cations": 0.288, "closest_pair_across_without_hydrogen": {"atoms": "Te–O", "angstrom": 2.88}, "hydrogens_on_no_anion": 0, "oxygens_with_two_or_more_hydrogens": 0, "quench_ps": 15.6, "structure_from_learned_potential": {"lattice_angstrom": [[12.271, 0.0, 0.0], [-6.135, 10.627, 0.0], [0.0, 0.0, 25.963]], "sites_fractional": [["Mo", 0.1855, 0.6754, 0.0626], ["Te", 0.8525, 0.3413, 0.9924], ["Te", 0.8516, 0.3397, 0.1298], ["Mo", 0.3528, 0.0074, 0.0621], ["Te", 0.0201, 0.6741, 0.9922], ["Te", 0.019, 0.6756, 0.1314], ["Mo", 0.1875, 0.1747, 0.0612], ["Te", 0.8513, 0.8397, 0.9933], ["Te", 0.8555, 0.8433, 0.132], ["Mo", 0.3536, 0.5072, 0.0633], ["Te", 0.0187, 0.1714, 0.9927], ["Te", 0.02, 0.1737, 0.1298], ["Mo", 0.5179, 0.8406, 0.0628], ["Te", 0.1881, 0.509, 0.9948], ["Te", 0.1835, 0.5064, 0.1318], ["Mo", 0.5197, 0.341, 0.063], ["Te", 0.1864, 0.0069, 0.9919], ["Te", 0.1856, 0.0082, 0.1298], ["Mo", 0.6864, 0.6765, 0.0644], ["Te", 0.355, 0.3422, 0.993], ["Te", 0.3522, 0.3397, 0.132], ["Mo", 0.8522, 0.007, 0.0616], ["Te", 0.5206, 0.6745, 0.9945], ["Te", 0.5179, 0.6744, 0.1326], ["Mo", 0.6849, 0.1732, 0.061], ["Te", 0.3521, 0.8402, 0.9928], ["Te", 0.3516, 0.8414, 0.1323], ["Mo", 0.8542, 0.5089, 0.0625], ["Te", 0.5171, 0.1734, 0.993], ["Te", 0.5205, 0.1742, 0.1314], ["Mo", 0.0196, 0.8409, 0.0613], ["Te", 0.6869, 0.5123, 0.995], ["Te", 0.6872, 0.5075, 0.1323], ["Mo", 0.0188, 0.3397, 0.0617], ["Te", 0.6841, 0.0056, 0.9924], ["Te", 0.686, 0.0077, 0.1301], ["O", 0.3106, 0.2318, 0.7686], ["In", 0.7214, 0.2768, 0.8287], ["La", 0.9569, 0.0523, 0.3747], ["In", 0.4575, 0.328, 0.3105], ["La", 0.0217, 0.7635, 0.5689], ["O", 0.5767, 0.1328, 0.3767], ["O", 0.7723, 0.3503, 0.3027], ["In", 0.3541, 0.8978, 0.2766], ["O", 0.2393, 0.6543, 0.6689], ["O", 0.031, 0.0277, 0.8558], ["In", 0.4281, 0.9577, 0.4006], ["In", 0.5821, 0.6946, 0.8294], ["O", 0.0479, 0.1518, 0.5558], ["O", 0.5268, 0.639, 0.7545], ["O", 0.7003, 0.1891, 0.6546], ["O", 0.9189, 0.0972, 0.6478], ["O", 0.3806, 0.5001, 0.4141], ["In", 0.9933, 0.2131, 0.4917], ["In", 0.4941, 0.2988, 0.5238], ["O", 0.3544, 0.7751, 0.7724], ["In", 0.6215, 0.6782, 0.5408], ["O", 0.7143, 0.8309, 0.6185], ["In", 0.5492, 0.9236, 0.7477], ["O", 0.5541, 0.263, 0.7986], ["O", 0.5154, 0.8166, 0.6816], ["O", 0.4538, 0.801, 0.3879], ["La", 0.2265, 0.8428, 0.7057], ["O", 0.9904, 0.6452, 0.3324], ["In", 0.0379, 0.8914, 0.8089], ["O", 0.5416, 0.9996, 0.4692], ["O", 0.7532, 0.8744, 0.4056], ["In", 0.6998, 0.501, 0.6142], ["In", 0.916, 0.3448, 0.26], ["In", 0.7792, 0.5294, 0.4904], ["O", 0.0888, 0.136, 0.4496], ["La", 0.0818, 0.7408, 0.4147], ["O", 0.4363, 0.6632, 0.8773], ["In", 0.1755, 0.0247, 0.4711], ["O", 0.6612, 0.3617, 0.8889], ["O", 0.2117, 0.9277, 0.7824], ["O", 0.585, 0.5189, 0.8354], ["In", 0.4741, 0.3405, 0.8658], ["O", 0.3495, 0.4147, 0.2874], ["O", 0.7511, 0.001, 0.7383], ["In", 0.1685, 0.2716, 0.2965], ["O", 0.7433, 0.4807, 0.7631], ["La", 0.885, 0.8741, 0.6831], ["O", 0.7935, 0.6471, 0.557], ["O", 0.3202, 0.3828, 0.8623], ["In", 0.2536, 0.5098, 0.8749], ["O", 0.4408, 0.9972, 0.8563], ["O", 0.397, 0.8738, 0.591], ["O", 0.7232, 0.3867, 0.559], ["La", 0.7005, 0.2261, 0.4444], ["In", 0.6145, 0.1663, 0.2983], ["In", 0.8408, 0.1691, 0.6971], ["In", 0.2004, 0.022, 0.3284], ["O", 0.0104, 0.8435, 0.4844], ["In", 0.1504, 0.1762, 0.7242], ["O", 0.9924, 0.9315, 0.6034], ["In", 0.0576, 0.2836, 0.613], ["O", 0.4774, 0.674, 0.5956], ["O", 0.5747, 0.3428, 0.6713], ["O", 0.0512, 0.2194, 0.783], ["O", 0.0097, 0.3526, 0.6785], ["In", 0.8833, 0.6336, 0.7199], ["La", 0.8052, 0.5902, 0.8446], ["O", 0.5301, 0.147, 0.5513], ["O", 0.3332, 0.219, 0.4747], ["In", 0.7358, 0.2238, 0.575], ["O", 0.2995, 0.2146, 0.3566], ["In", 0.8667, 0.9907, 0.5765], ["O", 0.9753, 0.599, 0.4934], ["La", 0.8415, 0.0166, 0.8193], ["O", 0.8271, 0.1192, 0.4496], ["O", 0.0181, 0.9984, 0.7452], ["In", 0.1868, 0.2015, 0.8417], ["In", 0.0386, 0.5323, 0.6654], ["O", 0.5531, 0.6735, 0.3343], ["In", 0.3594, 0.4041, 0.6082], ["O", 0.3331, 0.1573, 0.8672], ["La", 0.5253, 0.4353, 0.7441], ["In", 0.8387, 0.7922, 0.4508], ["O", 0.0204, 0.249, 0.2465], ["La", 0.3107, 0.5849, 0.7338], ["O", 0.2223, 0.9794, 0.5473], ["In", 0.4015, 0.8092, 0.8519], ["O", 0.014, 0.7346, 0.8514], ["O", 0.0098, 0.7668, 0.6674], ["O", 0.1628, 0.499, 0.8013], ["In", 0.2617, 0.2988, 0.4222], ["O", 0.8743, 0.4, 0.4058], ["O", 0.0845, 0.6012, 0.5904], ["In", 0.9836, 0.3355, 0.8115], ["O", 0.2781, 0.7071, 0.2681], ["O", 0.1108, 0.2913, 0.3711], ["In", 0.1792, 0.0864, 0.6009], ["In", 0.62, 0.8644, 0.3437], ["O", 0.2211, 0.4482, 0.5861], ["In", 0.359, 0.6566, 0.4514], ["O", 0.8151, 0.1809, 0.849], ["In", 0.0526, 0.4267, 0.3899], ["O", 0.5365, 0.4808, 0.5673], ["La", 0.4586, 0.13, 0.6427], ["O", 0.8642, 0.7531, 0.7726], ["O", 0.7839, 0.8704, 0.5133], ["O", 0.5369, 0.9615, 0.2938], ["In", 0.0582, 0.4997, 0.5212], ["O", 0.281, 0.9102, 0.3482], ["O", 0.7655, 0.7882, 0.863], ["O", 0.7861, 0.0114, 0.3153], ["O", 0.8457, 0.6358, 0.414], ["O", 0.3692, 0.2403, 0.5892], ["O", 0.2492, 0.6584, 0.5114], ["O", 0.0825, 0.4555, 0.3083], ["O", 0.4138, 0.4891, 0.6798], ["In", 0.0855, 0.62, 0.2745], ["O", 0.2846, 0.9263, 0.4548], ["O", 0.4597, 0.1794, 0.2755], ["In", 0.0896, 0.6281, 0.8219], ["O", 0.7069, 0.6225, 0.6764], ["O", 0.9093, 0.4545, 0.8388], ["O", 0.0535, 0.6279, 0.7414], ["O", 0.2031, 0.9235, 0.2555], ["O", 0.7101, 0.0349, 0.5607], ["O", 0.0959, 0.3964, 0.4662], ["O", 0.6612, 0.6229, 0.4673], ["O", 0.2532, 0.0257, 0.6628], ["O", 0.0787, 0.0783, 0.2972], ["O", 0.0789, 0.3326, 0.884], ["O", 0.2217, 0.671, 0.8803], ["In", 0.8095, 0.4964, 0.3552], ["La", 0.3329, 0.5906, 0.3267], ["In", 0.7249, 0.34, 0.7078], ["In", 0.5782, 0.5757, 0.3955], ["In", 0.6743, 0.9355, 0.4741], ["O", 0.8495, 0.4924, 0.6613], ["In", 0.3818, 0.0907, 0.7948], ["In", 0.292, 0.6545, 0.5898], ["O", 0.9306, 0.3058, 0.5531], ["O", 0.5273, 0.7526, 0.4935], ["O", 0.4618, 0.0318, 0.7289], ["O", 0.6257, 0.3648, 0.463], ["In", 0.5702, 0.882, 0.6049], ["O", 0.208, 0.6132, 0.3964], ["O", 0.5961, 0.8803, 0.8223], ["O", 0.9826, 0.5046, 0.2158], ["O", 0.8146, 0.276, 0.756], ["In", 0.3889, 0.9643, 0.5238], ["O", 0.6167, 0.4598, 0.3494], ["O", 0.1904, 0.2392, 0.6501], ["O", 0.0748, 0.9395, 0.3908], ["In", 0.5707, 0.6791, 0.6696], ["O", 0.7542, 0.1612, 0.2471], ["H", 0.2074, 0.9691, 0.2244], ["H", 0.7683, 0.0526, 0.2869], ["H", 0.7258, 0.1191, 0.2144], ["H", 0.9703, 0.1599, 0.2422], ["H", 0.7603, 0.8006, 0.8995], ["H", 0.0195, 0.3166, 0.9113], ["H", 0.3983, 0.0138, 0.884], ["H", 0.6781, 0.3424, 0.923]]}, "structure_after_r2scan": {"lattice_angstrom": [[12.271, 0.0, 0.0], [-6.135, 10.627, 0.0], [0.0, 0.0, 25.963]], "sites_fractional": [["Mo", 0.2434, 0.6819, 0.0609], ["Te", 0.9109, 0.344, 0.9915], ["Te", 0.9107, 0.3412, 0.1292], ["Mo", 0.4156, 0.0099, 0.06], ["Te", 0.0784, 0.6763, 0.9894], ["Te", 0.0787, 0.6781, 0.132], ["Mo", 0.2475, 0.1811, 0.0591], ["Te", 0.9117, 0.8429, 0.9907], ["Te", 0.9157, 0.8463, 0.1316], ["Mo", 0.4179, 0.5111, 0.061], ["Te", 0.0802, 0.1756, 0.9895], ["Te", 0.0825, 0.1763, 0.1303], ["Mo", 0.5742, 0.8385, 0.0608], ["Te", 0.2446, 0.5098, 0.9955], ["Te", 0.2438, 0.509, 0.1287], ["Mo", 0.5793, 0.3416, 0.0616], ["Te", 0.2446, 0.0082, 0.9912], ["Te", 0.2459, 0.0109, 0.1264], ["Mo", 0.7457, 0.6842, 0.0629], ["Te", 0.4185, 0.3458, 0.9914], ["Te", 0.4134, 0.3432, 0.1306], ["Mo", 0.9186, 0.0109, 0.0603], ["Te", 0.5803, 0.6774, 0.9912], ["Te", 0.5768, 0.677, 0.1323], ["Mo", 0.7441, 0.1771, 0.0599], ["Te", 0.4112, 0.8419, 0.9907], ["Te", 0.4109, 0.8442, 0.1309], ["Mo", 0.9191, 0.5134, 0.0618], ["Te", 0.5791, 0.1761, 0.9912], ["Te", 0.5791, 0.1754, 0.1306], ["Mo", 0.0748, 0.8382, 0.06], ["Te", 0.7506, 0.518, 0.9957], ["Te", 0.7486, 0.5126, 0.1304], ["Mo", 0.0741, 0.3358, 0.0605], ["Te", 0.7458, 0.0078, 0.992], ["Te", 0.7467, 0.0088, 0.1277], ["O", 0.2864, 0.2798, 0.774], ["In", 0.7084, 0.2921, 0.8261], ["La", 0.9448, 0.0472, 0.3753], ["In", 0.4435, 0.328, 0.3088], ["La", 0.0063, 0.7623, 0.5693], ["O", 0.561, 0.1237, 0.3745], ["O", 0.7573, 0.3468, 0.3032], ["In", 0.3417, 0.8967, 0.2759], ["O", 0.2283, 0.6548, 0.6692], ["O", 0.016, 0.0355, 0.8532], ["In", 0.411, 0.9526, 0.4009], ["In", 0.569, 0.6941, 0.8305], ["O", 0.0325, 0.1496, 0.5565], ["O", 0.5176, 0.6443, 0.7546], ["O", 0.6921, 0.185, 0.6557], ["O", 0.9129, 0.1014, 0.6507], ["O", 0.3642, 0.4968, 0.4118], ["In", 0.9799, 0.2126, 0.4923], ["In", 0.4798, 0.294, 0.5234], ["O", 0.3403, 0.7727, 0.7762], ["In", 0.5972, 0.6679, 0.5373], ["O", 0.7086, 0.8478, 0.6289], ["In", 0.5359, 0.9186, 0.7497], ["O", 0.5323, 0.2609, 0.7973], ["O", 0.4944, 0.8119, 0.6835], ["O", 0.4368, 0.7981, 0.3847], ["La", 0.2121, 0.8415, 0.7069], ["O", 0.9732, 0.6434, 0.3333], ["In", 0.0307, 0.8991, 0.8091], ["O", 0.5255, 0.9939, 0.4693], ["O", 0.7402, 0.8719, 0.4065], ["In", 0.6863, 0.5011, 0.6137], ["In", 0.9024, 0.3451, 0.2591], ["In", 0.7668, 0.5236, 0.4904], ["O", 0.0756, 0.1359, 0.45], ["La", 0.0657, 0.7385, 0.4146], ["O", 0.4233, 0.6572, 0.8795], ["In", 0.1617, 0.0228, 0.4705], ["O", 0.6458, 0.3704, 0.8878], ["O", 0.2035, 0.9237, 0.7857], ["O", 0.5689, 0.5185, 0.834], ["In", 0.4593, 0.3403, 0.8662], ["O", 0.3333, 0.4123, 0.2856], ["O", 0.7364, 0.9979, 0.7428], ["In", 0.1516, 0.2684, 0.2953], ["O", 0.7299, 0.4768, 0.7639], ["La", 0.8815, 0.8825, 0.687], ["O", 0.7785, 0.6447, 0.5557], ["O", 0.3046, 0.3731, 0.8821], ["In", 0.2391, 0.504, 0.8773], ["O", 0.4269, 0.9907, 0.8639], ["O", 0.3871, 0.8751, 0.5918], ["O", 0.7116, 0.3854, 0.5597], ["La", 0.6857, 0.2203, 0.4415], ["In", 0.6002, 0.1629, 0.2961], ["In", 0.8408, 0.1713, 0.7045], ["In", 0.1907, 0.0229, 0.3275], ["O", 0.9934, 0.843, 0.4845], ["In", 0.1303, 0.194, 0.7262], ["O", 0.9799, 0.9311, 0.6046], ["In", 0.0457, 0.2845, 0.6131], ["O", 0.4756, 0.6849, 0.594], ["O", 0.5612, 0.342, 0.6701], ["O", 0.9942, 0.206, 0.7728], ["O", 0.0008, 0.357, 0.678], ["In", 0.8685, 0.6311, 0.7197], ["La", 0.7958, 0.5982, 0.8443], ["O", 0.5176, 0.1444, 0.5515], ["O", 0.3219, 0.2161, 0.4725], ["In", 0.7259, 0.2242, 0.5764], ["O", 0.2873, 0.2147, 0.3552], ["In", 0.8526, 0.9896, 0.5791], ["O", 0.9639, 0.5979, 0.4929], ["La", 0.8169, 0.0247, 0.827], ["O", 0.8122, 0.115, 0.4513], ["O", 0.0359, 0.0064, 0.7417], ["In", 0.1786, 0.2045, 0.847], ["In", 0.0278, 0.5354, 0.6652], ["O", 0.5406, 0.6752, 0.3326], ["In", 0.3461, 0.3998, 0.6091], ["O", 0.3193, 0.1527, 0.8638], ["La", 0.5117, 0.4368, 0.7436], ["In", 0.8182, 0.7852, 0.4537], ["O", 0.0085, 0.2507, 0.2436], ["La", 0.3001, 0.586, 0.7347], ["O", 0.2064, 0.9767, 0.5465], ["In", 0.388, 0.8031, 0.856], ["O", 0.0042, 0.7408, 0.8523], ["O", 0.9993, 0.7637, 0.6673], ["O", 0.1533, 0.4963, 0.8027], ["In", 0.2477, 0.2962, 0.421], ["O", 0.8604, 0.3976, 0.406], ["O", 0.0744, 0.6043, 0.5901], ["In", 0.9668, 0.3415, 0.8109], ["O", 0.2625, 0.7059, 0.2666], ["O", 0.0946, 0.2868, 0.3702], ["In", 0.1669, 0.0843, 0.6021], ["In", 0.6062, 0.8653, 0.3435], ["O", 0.2117, 0.45, 0.5858], ["In", 0.3411, 0.6526, 0.449], ["O", 0.7939, 0.1914, 0.8519], ["In", 0.0384, 0.4234, 0.3893], ["O", 0.5206, 0.4767, 0.5663], ["La", 0.4492, 0.1272, 0.6427], ["O", 0.8575, 0.7582, 0.7716], ["O", 0.761, 0.8612, 0.5172], ["O", 0.5258, 0.9595, 0.2891], ["In", 0.049, 0.5009, 0.5215], ["O", 0.2682, 0.9083, 0.3471], ["O", 0.7524, 0.7885, 0.8649], ["O", 0.772, 0.0189, 0.3192], ["O", 0.8313, 0.633, 0.4144], ["O", 0.3556, 0.2367, 0.5886], ["O", 0.2397, 0.6587, 0.5115], ["O", 0.0673, 0.4547, 0.3078], ["O", 0.4058, 0.4953, 0.6782], ["In", 0.0706, 0.6212, 0.2754], ["O", 0.2689, 0.9212, 0.4551], ["O", 0.4455, 0.1783, 0.2745], ["In", 0.0821, 0.6344, 0.8226], ["O", 0.6965, 0.622, 0.6765], ["O", 0.8999, 0.4638, 0.8395], ["O", 0.0406, 0.6277, 0.7424], ["O", 0.1899, 0.9217, 0.2548], ["O", 0.699, 0.0352, 0.5612], ["O", 0.0836, 0.3955, 0.4659], ["O", 0.6425, 0.6123, 0.4663], ["O", 0.2462, 0.0197, 0.6602], ["O", 0.064, 0.0749, 0.2969], ["O", 0.0612, 0.3205, 0.8792], ["O", 0.2065, 0.6648, 0.8828], ["In", 0.7931, 0.4933, 0.3555], ["La", 0.3196, 0.5906, 0.3236], ["In", 0.7127, 0.338, 0.7051], ["In", 0.5622, 0.5761, 0.3941], ["In", 0.6588, 0.9321, 0.4759], ["O", 0.8374, 0.4922, 0.6606], ["In", 0.3781, 0.0769, 0.8001], ["In", 0.2841, 0.6571, 0.5902], ["O", 0.9202, 0.3074, 0.5534], ["O", 0.5123, 0.7433, 0.4868], ["O", 0.4511, 0.0291, 0.731], ["O", 0.6135, 0.3579, 0.4632], ["In", 0.5621, 0.8896, 0.6094], ["O", 0.192, 0.6106, 0.3951], ["O", 0.5807, 0.8788, 0.8257], ["O", 0.9645, 0.5075, 0.2171], ["O", 0.8008, 0.2812, 0.7564], ["In", 0.374, 0.9618, 0.5243], ["O", 0.6019, 0.4602, 0.3483], ["O", 0.1805, 0.2409, 0.6504], ["O", 0.0689, 0.9419, 0.3912], ["In", 0.5633, 0.684, 0.6702], ["O", 0.7423, 0.1627, 0.2454], ["H", 0.1953, 0.9676, 0.2237], ["H", 0.7581, 0.0591, 0.2894], ["H", 0.7191, 0.1117, 0.2147], ["H", 0.9573, 0.1609, 0.2386], ["H", 0.7421, 0.7954, 0.9015], ["H", 0.0, 0.2996, 0.9065], ["H", 0.378, 0.0039, 0.8899], ["H", 0.6539, 0.335, 0.9199]]}, "definitions": "The barrier for holes is the channel's valence edge less the insulator's, and that for electrons is the insulator's conduction edge less the channel's. By our own rule, the glass's valence edge passes over one filled level for every 20 anions, which in oxides usually puts it 0.2 to 0.7 eV under the highest, and with nitrogen can put it further. Its conduction edge passes over up to as many empty levels that are spread over fewer than ten atoms.", "run_times": ["r²SCAN and HSE06 on the channel in our DFT code, 2 runs (3 to 12 atoms): 17 to 235 s each on 16 vCPUs (AMD EPYC, Intel Xeon).", "melt, quench and vibrations of the glass with PET-MAD, 6 runs (110 atoms): 834 to 1,153 s each on 4 vCPUs (Intel Xeon).", "r²SCAN relaxation of the glass in our DFT code, 6 runs (110 atoms): 163 to 472 s each on 16 vCPUs (AMD EPYC, Intel Xeon).", "levels of the glass in our DFT code, once with HSE06 and twice with dielectric-dependent PBE0, 6 runs (110 atoms): 335 to 518 s each on 16 vCPUs (AMD EPYC).", "melt and quench of the film with PET-MAD, 16 runs (162 atoms): 1,438 to 3,337 s each on 4 vCPUs (AMD EPYC, Intel Xeon).", "relaxation of the sheet on the film with PET-MAD and D3, 16 runs (198 atoms): 345 to 1,039 s each on 4 vCPUs (AMD EPYC, Intel Xeon).", "r²SCAN+rVV10 relaxation of the stack in our DFT code, 16 runs (198 atoms): 108 to 291 s each on 16 vCPUs (AMD EPYC, Intel Xeon)."]}